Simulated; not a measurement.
{"film": "amorphous Al₂SiO₅", "guest": "Mn", "charge": "0", "method": "Plane-wave PAW DFT in our DFT code, at Γ, in fixed periodic cells with one added atom of the guest. Many starts were proposed by a learned potential, and r²SCAN found every structure here, with a cutoff of 330 eV, coarse grids and a held total spin. Energies are single points at those structures, with a free spin and the program's search for lower electronic states, in r²SCAN, r²SCAN+rVV10 and PBEsol at 570 eV, and in HSE06 and DD-PBE0 at 510 eV. (The cutoffs are smooth, and the program's warnings quote their upper ends, 10% higher.) Another method may prefer another site, spin or path than r²SCAN's. DD-PBE0 is PBE0 with 1/ε∞ of exact exchange, here 0.39. A full shell with a wide gap was tested for a magnetic state only in r²SCAN. There is no spin–orbit coupling, and no thermal or zero-point term. A cell's highest filled and lowest empty Kohn–Sham levels are given where they lie at the guest, shifted for its images, which can put them outside the gap.", "cells": "The film is modelled by 6 periodic cells, with no surface, which were chosen from 8 for a low energy, a wide gap and few dangling bonds. First the learned potential PET-MAD-S 1.6 quenched them from the melt at a median rate of about 70 K/ps, with springs to keep hot anions from pairing. r²SCAN, in an earlier build of our DFT code, then aged each by keeping whichever of over 100 local disturbances lowered it, and r²SCAN+rVV10 relaxed it to zero stress. This record uses 2 of them.", "check_against_measurements": "This film and charge haven't been checked. In the method's main check, which it missed, singly charged ions' barriers in SiO₂ and As₂Se₃ were about a quarter too low. Six looser comparisons were from 56% too low to 31% too high, and four disputed or doubtful measurements were missed by factors of 2 to 9.", "known_errors": "Cells' barriers scatter by a median 21% of their mean. A missed chain leaves a barrier too high, and a missed site too low. Searched twice as hard from another seed, 11 barriers under 2.8 eV moved by a mean of 7% (37% at worst). Higher ones are usually too high: 11 moved by a mean of 12% (39% at worst), mostly downwards. The RPA, at r²SCAN's structures, differed from 113 full shells' barriers by a mean of 4%, and VASP's r²SCAN from 14 barriers by 1%. In cells four times as large, 9 barriers at charge +1 moved by a mean of 1.4%, and 3 other saddles weren't found again. Real films have rarer and deeper traps, and other defects, than a few small cells do.", "film_alone": {"atoms_in_a_cell": {"Al": 28, "O": 70, "Si": 14}, "density_g_per_cm3": 2.85, "r²SCAN_permittivity_at_Γ_as_a_median_of_three_cells": {"static": 6.53, "optical": 2.55}, "gap_at_Γ_eV": {"r²SCAN": 4.64, "r²SCAN+rVV10": 4.55, "PBEsol": 3.92, "HSE06": 5.75, "DD-PBE0": 7.94}}, "definitions": "A cell's barrier is the highest top on the lowest chain of hops found that takes the guest from its lowest site to a site at least 10 Å away, and counts from the lowest site. The search, in r²SCAN, pulled the guest from the low sites in many directions, ran elastic bands between some of them, converged the saddles that mattered, and relaxed to both sides of each. The other methods were run only at the first site and r²SCAN's one or two highest tops, so they can miss their own highest. It's that atom's own barrier, with no field and no other defect. The charge is the whole cell's, and the barrier has no correction for its images. The film's strain energy is that of its atoms as they stand, with the guest taken away, over the untouched film. Its lasting change compares the last site with the first, each emptied and relaxed. Two of the film's atoms count as bonded up to 0.33 Å over their covalent radii's sum, unless both are Si, Ge, B or P and they share two or more N, O or C neighbours. A bond is listed as broken or made only if their distance also changes by over 0.5 Å, and a metal's contacts with metals, Si or Ge aren't listed.", "this_charge's_mean_energy_over_the_stablest_at_mid-gap_eV": {"r²SCAN": 1.73, "HSE06": 2.28}, "mean_barrier_eV": {"r²SCAN": 2.55, "r²SCAN+rVV10": 2.53, "PBEsol": 2.26, "HSE06": 2.68, "DD-PBE0": 2.87}, "methods_spread_percent_of_r²SCAN's": 24, "methods_agree_on_the_cells'_order": true, "rates": {"about": "log₁₀ of the rate a second of such a move, from each method's mean barrier, with an assumed prefactor of 10¹³ a second, no field, and the film and the charge unchanged. An error of 0.2 eV is 1.5 powers of ten at 400 °C.", "100 °C": {"r²SCAN": -21.4, "r²SCAN+rVV10": -21.2, "PBEsol": -17.5, "HSE06": -23.2, "DD-PBE0": -25.8, "r²SCAN's_slowest_and_fastest_cells": [-23.8, -19.1]}, "400 °C": {"r²SCAN": -6.1, "r²SCAN+rVV10": -5.9, "PBEsol": -3.9, "HSE06": -7.1, "DD-PBE0": -8.5, "r²SCAN's_slowest_and_fastest_cells": [-7.4, -4.8]}}, "by_cell": {"cell 1": {"search": "203 pulls and 6 bands met 91 sites and 22 converged saddles, in 7,947 force calls, of which the last 3,885 gained little or nothing.", "barrier_eV": {"r²SCAN": 2.38, "r²SCAN+rVV10": 2.32, "PBEsol": 1.9, "HSE06": 2.44, "DD-PBE0": 2.67}, "r²SCAN": {"lowest_site": {"film's_bonds_changed": {"broken": {"Al–O": 11, "Si–O": 1}, "made": {"Al–O": 7}}, "neighbours_Å": "O 2.08, O 2.11, O 2.20, O 2.24, O 2.27", "guest's_Bader_charge_e": 1.52, "cell's_moment_μB": 5.0, "guest's_Hirshfeld_moment_μB": 4.55, "lowest_empty_level": {"over_the_film's_valence_edge_eV": 4.45, "share_on_the_guest": 0.5}, "film's_strain_energy_eV": 7.23, "atoms_within_3.6_Å_of_the_guest_xyz": "O -1.79 1.05 -0.06; O 1.85 -0.17 -0.99; O 0.88 1.39 1.46; O 0.68 -2.14 -0.07; O -0.73 -0.64 -2.05; Si 2.19 -1.52 -0.14; O 0.42 2.56 -0.69; Si 1.54 2.55 0.50; Al -1.33 2.60 -0.87; Si -1.76 -1.81 -1.76; O -2.78 -1.30 -0.61; Si -3.14 0.16 0.09; O -1.18 0.31 2.96; Al -0.29 1.80 2.70; Al 2.52 1.25 -1.83; O 2.88 -1.27 1.27; Al -0.43 0.54 -3.33; O 1.05 1.45 -3.05; O 2.94 1.99 -0.12"}, "highest_top": {"distance_from_the_lowest_site_Å": 10.0, "film's_bonds_changed_since_then": {"broken": {"Al–O": 5}, "made": {"Al–O": 7, "Si–O": 1}}, "neighbours_Å": "O 2.04, O 2.24, O 2.27, O 2.38, O 2.38", "guest's_Bader_charge_e": 1.52, "cell's_moment_μB": 5.0, "guest's_Hirshfeld_moment_μB": 4.61, "lowest_empty_level": {"over_the_film's_valence_edge_eV": 3.09, "share_on_the_guest": 0.81}, "film's_strain_energy_eV": 8.75, "atoms_within_3.6_Å_of_the_guest_xyz": "O 0.22 -1.63 1.21; O 1.71 -0.04 -1.45; O -0.82 0.93 1.90; O -0.77 -0.46 -2.20; O -2.18 -0.54 0.77; Si 0.61 0.46 -2.57; Al -0.92 -0.88 2.39; O 0.17 1.91 -1.98; Al -2.56 1.32 1.14; O 2.09 -2.29 -0.43; Si 1.16 -2.88 0.69; Si 2.62 -1.45 -1.65; O 2.09 2.78 -0.05; O 0.41 -0.21 3.56; Si -3.11 -1.80 0.14"}, "hops": [{"top_eV": 1.48, "neighbours_at_the_top_Å": "O 1.95, O 2.05, O 2.29, O 2.37", "next_site_eV": 0.93, "neighbours_there_Å": "O 2.01, O 2.07, O 2.10, O 2.26, O 2.33", "guest_moves_Å": 2.6, "film's_largest_move_Å": 1.4, "lesser_sites_passed": 1}, {"top_eV": 2.17, "neighbours_at_the_top_Å": "O 1.89, O 2.03, O 2.19, O 2.32, O 2.45, O 2.61", "next_site_eV": 0.16, "neighbours_there_Å": "O 2.11, O 2.21, O 2.22, O 2.25, O 2.42", "guest_moves_Å": 4.5, "film's_largest_move_Å": 1.9, "lesser_sites_passed": 4}, {"top_eV": 2.38, "neighbours_at_the_top_Å": "O 2.04, O 2.24, O 2.27, O 2.38, O 2.38", "next_site_eV": 0.81, "neighbours_there_Å": "O 2.08, O 2.15, O 2.23, O 2.26, O 2.37", "guest_moves_Å": 5.8, "film's_largest_move_Å": 0.5, "lesser_sites_passed": 1}], "film's_bonds_changed_at_the_end": {"broken": {"Al–O": 6}, "made": {"Al–O": 8}}, "lasting_change_in_the_film_eV": 0.0}}, "cell 2": {"search": "7 paths that a learned potential proposed, 244 pulls (31 of them drawing together atoms of the film that had lost a bond) and 11 bands met 130 sites and 36 converged saddles, in 10,120 force calls, of which the last 3,762 gained little or nothing.", "barrier_eV": {"r²SCAN": 2.72, "r²SCAN+rVV10": 2.73, "PBEsol": 2.62, "HSE06": 2.92, "DD-PBE0": 3.06}, "r²SCAN": {"lowest_site": {"film's_bonds_changed": {"broken": {"Al–O": 2, "Si–O": 1}, "made": {"Si–O": 1}}, "neighbours_Å": "O 2.03, O 2.16, O 2.21, O 2.29, O 2.51", "guest's_Bader_charge_e": 1.52, "cell's_moment_μB": 5.0, "guest's_Hirshfeld_moment_μB": 4.62, "lowest_empty_level": {"over_the_film's_valence_edge_eV": 4.52, "share_on_the_guest": 0.67}, "film's_strain_energy_eV": 7.24, "atoms_within_3.6_Å_of_the_guest_xyz": "O 1.06 -0.57 -1.63; O 1.64 -0.52 1.30; O -0.22 2.12 0.56; O -0.21 -2.14 0.80; O -2.38 0.65 0.49; Si 1.31 -2.14 1.43; Al -1.93 2.36 0.83; O -2.62 -0.48 -1.76; Al 1.22 2.96 1.09; Al 0.42 -1.00 -3.26; Al 2.70 -0.14 -2.26; Al 2.31 0.26 2.71"}, "highest_top": {"distance_from_the_lowest_site_Å": 6.8, "film's_bonds_changed_since_then": {"broken": {"Si–O": 1}, "made": {"Al–O": 2, "Si–O": 1}}, "neighbours_Å": "O 2.03, O 2.06, Si 2.45, O 2.49, O 2.56", "guest's_Bader_charge_e": 1.25, "cell's_moment_μB": 5.0, "guest's_Hirshfeld_moment_μB": 4.47, "highest_filled_level": {"over_the_film's_valence_edge_eV": 2.55, "share_on_the_guest": 0.16}, "lowest_empty_level": {"over_the_film's_valence_edge_eV": 4.08, "share_on_the_guest": 0.66}, "film's_strain_energy_eV": 5.2, "atoms_within_3.6_Å_of_the_guest_xyz": "O -0.01 -0.52 1.96; O -1.46 0.95 -1.11; Si 1.60 0.28 1.84; O 0.96 1.79 1.43; O 0.78 0.43 -2.40; Si -0.38 1.58 -2.15; Si -0.99 -1.80 1.84; O -2.27 -1.10 1.13; O 0.46 2.75 -1.50; O -0.68 -3.04 0.74; O -0.52 -1.79 -2.64; Al 2.60 0.49 -2.09; O 3.19 0.95 -0.58"}, "hops": [{"top_eV": 1.38, "neighbours_at_the_top_Å": "O 2.01, O 2.17, O 2.30", "next_site_eV": 0.15, "neighbours_there_Å": "O 1.98, O 2.23, Al 2.73", "guest_moves_Å": 0.7, "film's_largest_move_Å": 2.2, "lesser_sites_passed": 1}, {"top_eV": 1.97, "neighbours_at_the_top_Å": "O 1.93, O 2.00", "next_site_eV": 0.77, "neighbours_there_Å": "O 2.01, O 2.02, O 2.19", "guest_moves_Å": 0.7, "film's_largest_move_Å": 1.6}, {"top_eV": 2.59, "neighbours_at_the_top_Å": "O 2.06, O 2.08, O 2.09, O 2.28", "next_site_eV": 1.48, "neighbours_there_Å": "O 2.07, O 2.11, O 2.11, O 2.21, O 2.51, O 2.58", "guest_moves_Å": 1.7, "film's_largest_move_Å": 1.8, "lesser_sites_passed": 1}, {"top_eV": 2.72, "neighbours_at_the_top_Å": "O 1.99, O 1.99, O 2.19, Si 2.40", "next_site_eV": 1.21, "neighbours_there_Å": "O 2.18, O 2.22, Al 2.59", "guest_moves_Å": 5.6, "film's_largest_move_Å": 1.2, "lesser_sites_passed": 8}, {"top_eV": 2.1, "neighbours_at_the_top_Å": "O 2.13, O 2.14, O 2.53", "next_site_eV": 1.52, "neighbours_there_Å": "O 1.92, O 2.04, O 2.24, O 2.27, O 2.48, O 2.58", "guest_moves_Å": 0.8, "film's_largest_move_Å": 1.4, "lesser_sites_passed": 1}, {"top_eV": 2.72, "neighbours_at_the_top_Å": "O 2.03, O 2.06, Si 2.45, O 2.49, O 2.56", "next_site_eV": 1.51, "neighbours_there_Å": "O 2.18, O 2.18, O 2.36, Si 2.36, O 2.44, O 2.61", "guest_moves_Å": 4.8, "film's_largest_move_Å": 1.3, "lesser_sites_passed": 2}], "film's_bonds_changed_at_the_end": {"broken": {"Al–O": 1, "Si–O": 2}, "made": {"Al–O": 2, "Si–O": 1}}, "lasting_change_in_the_film_eV": -0.92}}}, "doubts": ["Some of these results are doubtful; see the notes after them."], "notes_on_the_results": {"doubts": ["At the lowest site in cell 2, in r²SCAN, r²SCAN+rVV10, PBEsol and HSE06, an electron lies in the film, away from the guest."]}, "run_times": ["further relaxations at one charge, in r²SCAN at the searches' cutoff, in our DFT code, 2 runs (113 atoms): 134 s each on one H100.", "a stretch of the search for hops, in r²SCAN at the searches' cutoff, in our DFT code, 3 runs (113 atoms): 678 to 1,413 s each on one H100.", "single points in r²SCAN, with the search for lower states, in our DFT code, 7 runs (112 to 113 atoms): 57 to 673 s each on 8 vCPUs (AMD EPYC 9755).", "single points in r²SCAN, then r²SCAN+rVV10, then PBEsol, with the search for lower states, in our DFT code, 5 runs (113 atoms): 148 to 286 s each on 8 vCPUs (AMD EPYC 9755).", "single points in HSE06, then DD-PBE0, with the search for lower states, in our DFT code, 5 runs (113 atoms): 26 to 50 s each on one H100.", "relaxations of the film with the guest taken out, in r²SCAN at the searches' cutoff, in our DFT code, 2 runs (112 atoms): 244 to 690 s each on 4 vCPUs (AMD EPYC 9755).", "searches for saddles and their ends with a learned potential, and not DFT, 2 runs (113 atoms): 299 to 301 s each on one shared H100.", "saddles from proposed paths, in r²SCAN at the searches' cutoff, in our DFT code (113 atoms): 324 s on one H100."]}